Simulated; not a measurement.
{"formula": "CaPt2Bi2", "space_group": "P2_1/m", "property": "optical response and colour of a metal", "method": {"name": "r²SCAN+rVV10", "program": "dft", "known_error": "In our tests on 21 metals, its reflectance near 633 nm missed the measured one by 4 percentage points in the median, but by 19 to 28 in copper, TiN and AuAl₂, and in an earlier test by 38 in VN."}, "notes": ["The spectrum is that of independent particles, without local fields or spin–orbit coupling. The free electrons' damping isn't calculated, but taken as 0.1 eV. The transitions between bands are smeared by 0.1 eV, and their lifetimes, which would smooth peaks and dips, are left out.", "A reflectance is a flat surface's at normal incidence, and the colour is that of its mirror reflection in daylight. They and ε are means over polarisations. The film is free-standing and has that mean ε, and the sunlight is AM1.5G. The sphere is far smaller than the wavelength, and a value for a range is a mean over photon energy.", "The lowest plasmon is taken as the first energy at which ε₁ rises through zero with an ε₂ under 2, or under 5 if that zero is sharp. The strongest peak of energy loss can lie far higher. Over 8 eV ε₁ often grazes zero, so the plasmon can be many eV wide, and another zero could have counted. Its energy hasn't been tested against measurement."], "values": {"unscreened_plasma_energy_of_free_electrons_eV": 3.93, "least_unscreened_plasma_energy_over_polarisations_eV": 2.34, "polarisation_of_plasmon_and_onset": "in the direction in which the crystal conducts best", "lowest_plasmon_eV": 11.63, "interband_onset_eV": null, "reflectance_percent": {"450 nm": 46, "550 nm": 47, "633 nm": 52, "650 nm": 53}, "permittivity_at_633_nm": {"ε1": -2.0, "ε2": 15}, "interband_ε2": {"0.5 eV": 54, "0.75 eV": 42, "1 eV": 32, "1.25 eV": 28, "1.5 eV": 21, "2 eV": 15, "3 eV": 13, "5 eV": 7.1}, "plasmonic_quality_−ε1/ε2_at_633_nm": 0.13, "colour_CIELAB": {"L*": 75, "a*": 4, "b*": 2, "C*": 4}, "sunlight_absorbed_by_an_opaque_piece_percent": 44, "daylight_through_a_10_nm_film_percent": 32, "width_of_hyperbolic_range_eV": 0.0, "absorption_of_a_small_sphere_in_water_um2_per_um3": {"400 to 700 nm": 17, "700 to 1350 nm": 6.1}, "mean_interband_ε2_from_800_to_2500_nm": 34}, "structure": {"cell": {"a": 5.296, "b": 4.568, "c": 10.426, "beta": 103.85}, "sites": [["Ca", "2e", 0.1066, 0.25, 0.2772], ["Pt", "2e", 0.6992, 0.25, 0.8751], ["Pt", "2e", 0.8361, 0.25, 0.4954], ["Bi", "2e", 0.24, 0.25, 0.9679], ["Bi", "2e", 0.4037, 0.25, 0.6203]], "relaxed_in": "r²SCAN+rVV10", "starting_structure": "a calculated one from the Alexandria database"}, "ground_state": {"method": "r²SCAN+rVV10", "program": "dft", "energy_above_hull_meV_per_atom": 102, "magnetic_order": "none"}, "notes_on_the_results": {"notes": ["The free electrons' plasma energy is 3.93 eV (4.6 along b, 4.5 nearly perpendicular to the bc plane and 2.3 at 3° from c). The plasmon is given for light polarised in the direction in which the crystal conducts best. That polarisation's ε₁ first rises through zero at 1.59 eV, but with an ε₂ of 13 that is too damped to count as a plasmon. The lowest zero that is sharp, or has little loss, is the plasmon at 11.63 eV.", "For light polarised in the direction in which the crystal conducts best, the ε₂ of the transitions between bands is already over 1 at 0.3 eV, the lowest energy that is looked at, so no onset is given. A clear window, in which it stays under 1 just above the plasmon, is looked for only where the plasmon lies under 5 eV.", "At 633 nm, by axis, ε is −7.3 + 16i at 6° from a, −0.29 + 17i nearly perpendicular to the ab plane and 1.5 + 13i along b. Depending on the polarisation, the reflectance runs from 45 to 59%, a contrast of 14 points.", "The absorption of a small sphere of it in water has no strong, clear peak between 0.5 and 5 eV, but rises to 67 μm² per μm³ by 5 eV. The sphere's plasmon needs ε₁ near −3.5 and a small ε₂.", "From 0.33 eV to 6.03 eV, ε₁ is negative for one polarisation and positive for another. But to count as hyperbolic it has to be larger in size than ε₂ in both, and no such range is 0.05 eV wide. Within that stretch it comes nearest at 2.82 eV, where ε is −5.4 + 16i perpendicular to the bc plane and 4.5 + 13i along b."]}, "run_times": {"this_property": ["r²SCAN+rVV10 single point with independent-particle optics (10 atoms, 240 k-points, 120-point k-mesh for the optics, 177 bands, k·p interpolation between the k-points): 49 s on 16 vCPUs (AMD EPYC)."]}}